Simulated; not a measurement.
{"material": "amorphous Hf₅₆Zr₁₉Ta₁₆Al₉ oxide", "family": "amorphous high-κ oxides", "design": {"base": "Hf", "second": "Ta", "second_percent": 16, "third": "Zr", "third_percent": 19, "fourth": "Al", "fourth_percent": 9, "nitrogen": 0}, "nominal_atomic_percent": {"Al": 2.97, "Hf": 18.45, "O": 67.05, "Ta": 5.27, "Zr": 6.26}, "method": "One cell of this glass, which learned potentials quenched from the melt and DFT then relaxed. One cell's values scatter about the glass's. Springs kept the hot anions from pairing. So fast a quench leaves more disorder than a real glass has, and the composition may really crystallise or unmix. VASP then calculated the cells in r²SCAN+rVV10 at one k-point, without spin. A cell counts as relaxed if no force is over 0.15 eV/Å. A learned potential proposes how the ions follow a strain or a field, and directions in which it slides are pinned. That can leave one cell's modulus a fifth too high. The moduli are Voigt's averages, an upper bound. Neighbours are counted within 1.32 times the cation's usual distance to its three nearest anions, and their means are over the cations. The mean bond length averages each kind of bond's median. The formation energy is from the elements' crystals and molecules, whose runs had their own cutoff and k-meshes, with no correction. The electrons' responses are plain r²SCAN's. The spectrum is of independent electrons on a finer mesh, with the empty bands raised by HSE06's shift. Tauc's line is fitted where α is 30,000 to 200,000 per cm, and no gap is given where it ends well below the cells' lowest transitions. The index is at 633 nm, from ε∞ in a finite field, with that spectrum's dispersion.", "check_against_measurements": {"summary": "Against measurements on dense films and bulk glasses of oxides and oxynitrides, this method's mean error, and its root-mean-square error in a change, were: density 1% low and 5% (45 cases); Young's modulus 18% low and 21% (29 cases); index 1% high and 3% (34 cases); dielectric constant κ 3% low and 37% (76 cases); Tauc gap 13% low and 23% (31 cases, and 1 with no value). Over amorphous materials of all sorts, they were 1% high and 2% for 50 bond lengths, and 1% high and 13% for 53 coordination numbers. No formation energy or thermal conductivity was compared.", "properties": {"density": {"bar": "met", "least_change_taken_as_resolved": "12%"}, "Young's modulus": {"bar": "missed, with an error in a change of 21% (23% among films), against a bar of 11% and 64% for predicting no change", "least_change_taken_as_resolved": "26%"}, "refractive index": {"bar": "missed, with an error in a change of 4.1% among films, against a bar of 3.5% and 19% for predicting no change", "least_change_taken_as_resolved": "7%"}, "dielectric constant κ": {"bar": "missed, with an error in a change of 37% (45% among films), against a bar of 15% and 90% for predicting no change", "least_change_taken_as_resolved": "57%"}, "Tauc gap": {"bar": "missed, with an error in a change of 23%, against a bar of 9% and 39% for predicting no change", "least_change_taken_as_resolved": "26%"}, "mean bond length": {"bar": "missed, with an error in a change of 2.7% among films, against a bar of 2% and 22% for predicting no change", "least_change_taken_as_resolved": "4%"}, "mean coordination number": {"bar": "missed, with an error in a change of 13% (15% among films), against a bar of 10% and 69% for predicting no change", "least_change_taken_as_resolved": "17%"}}}, "atoms_in_the_cell": {"Al": 3, "Hf": 18, "O": 67, "Ta": 5, "Zr": 7}, "density_g_per_cm3": 7.712, "youngs_modulus_gpa": 122.284, "mean_coordination": 6.0, "mean_bond_length_angstrom": 2.066, "formation_energy_ev_per_atom": -3.554, "bulk_modulus_gpa": 112.871, "shear_modulus_gpa": 46.34, "failures": [], "structure_from_the_learned_potential": {"cubic_cell_side_angstrom": 10.858, "positions_angstrom": {"Al": [[3.179, 6.247, 3.905], [1.432, 9.155, 7.807], [4.761, 8.191, 9.952]], "Hf": [[8.205, 7.335, 9.566], [8.875, 3.321, 3.465], [9.226, 2.432, 9.043], [0.369, 0.494, 2.023], [10.355, 1.177, 5.487], [1.99, 3.331, 2.819], [1.534, 3.544, 10.404], [3.315, 0.1, 10.586], [6.061, 8.183, 1.708], [2.507, 3.914, 6.286], [4.116, 5.214, 0.976], [2.85, 0.521, 5.038], [3.002, 6.119, 8.92], [10.675, 5.201, 8.171], [6.047, 1.964, 0.177], [10.231, 10.382, 9.686], [6.671, 10.281, 9.091], [1.566, 1.373, 8.069]], "O": [[4.335, 9.077, 0.932], [3.148, 1.799, 3.475], [3.738, 6.802, 2.35], [0.06, 3.663, 3.581], [6.843, 5.783, 6.541], [6.428, 10.705, 6.994], [5.703, 1.306, 9.112], [9.069, 4.934, 4.906], [7.61, 8.502, 5.402], [3.726, 6.919, 10.632], [8.823, 2.381, 5.374], [1.527, 2.08, 5.88], [9.131, 3.907, 7.558], [7.726, 8.765, 8.188], [9.648, 8.56, 10.378], [8.474, 4.182, 1.786], [4.535, 6.181, 4.926], [9.872, 10.098, 5.495], [6.944, 0.102, 0.38], [8.52, 0.413, 9.114], [1.671, 3.433, 8.142], [7.81, 2.984, 10.375], [1.101, 2.265, 1.345], [4.161, 4.008, 2.746], [2.667, 9.682, 3.821], [5.7, 3.944, 0.552], [4.981, 0.567, 4.966], [2.593, 1.805, 9.812], [7.388, 10.73, 3.88], [5.049, 8.483, 6.15], [1.733, 7.292, 3.942], [2.094, 4.612, 1.298], [9.4, 1.372, 2.882], [4.287, 2.973, 5.629], [1.084, 7.732, 1.038], [2.209, 4.796, 4.359], [0.794, 5.128, 6.423], [1.18, 5.62, 9.567], [0.042, 1.487, 9.826], [10.373, 3.916, 9.805], [3.375, 0.927, 7.178], [1.659, 10.06, 6.276], [3.745, 5.289, 7.188], [6.097, 6.204, 1.312], [6.724, 1.804, 2.265], [10.549, 7.526, 5.511], [9.454, 6.758, 8.016], [0.848, 0.571, 4.023], [6.669, 2.975, 7.167], [9.651, 10.806, 0.875], [4.329, 1.312, 0.871], [1.912, 10.383, 1.067], [10.8, 9.357, 2.782], [2.162, 7.642, 7.958], [7.897, 9.03, 1.961], [5.532, 8.822, 3.504], [4.909, 7.151, 8.47], [10.521, 9.297, 7.972], [6.496, 8.379, 10.405], [6.848, 3.595, 4.413], [8.581, 6.538, 0.582], [4.571, 9.836, 9.342], [1.632, 10.348, 9.116], [7.351, 5.521, 9.485], [10.44, 1.337, 7.448], [3.43, 4.402, 10.068], [10.121, 6.466, 2.855]], "Ta": [[6.203, 9.662, 5.058], [7.745, 4.109, 6.154], [7.958, 0.172, 2.102], [7.42, 4.909, 0.411], [5.171, 6.663, 6.602]], "Zr": [[5.3, 1.508, 7.029], [9.162, 8.473, 6.653], [5.157, 2.57, 3.703], [0.115, 5.727, 4.432], [10.008, 7.873, 1.501], [0.736, 9.093, 4.611], [2.559, 8.516, 2.024]]}}, "structure_relaxed_by_dft": {"cubic_cell_side_angstrom": 10.836, "positions_angstrom": {"Al": [[3.181, 6.232, 3.888], [1.436, 9.135, 7.794], [4.737, 8.19, 9.937]], "Hf": [[8.177, 7.316, 9.539], [8.834, 3.296, 3.453], [9.207, 2.428, 9.005], [0.374, 0.497, 2.03], [10.333, 1.183, 5.465], [1.975, 3.337, 2.812], [1.515, 3.536, 10.391], [3.318, 0.106, 10.573], [6.043, 8.161, 1.693], [2.494, 3.905, 6.266], [4.11, 5.198, 0.974], [2.847, 0.524, 5.028], [3.004, 6.097, 8.912], [10.662, 5.194, 8.154], [6.051, 1.956, 0.179], [10.224, 10.361, 9.664], [6.663, 10.255, 9.069], [1.559, 1.373, 8.054]], "O": [[4.315, 9.063, 0.911], [3.13, 1.807, 3.474], [3.732, 6.791, 2.333], [0.053, 3.625, 3.602], [6.834, 5.782, 6.533], [6.425, 10.688, 6.967], [5.685, 1.309, 9.099], [9.039, 4.922, 4.881], [7.572, 8.467, 5.398], [3.727, 6.901, 10.613], [8.788, 2.377, 5.372], [1.515, 2.076, 5.873], [9.128, 3.909, 7.53], [7.704, 8.746, 8.163], [9.611, 8.551, 10.353], [8.51, 4.151, 1.755], [4.54, 6.17, 4.904], [9.849, 10.079, 5.482], [6.934, 0.086, 0.382], [8.505, 0.411, 9.094], [1.664, 3.432, 8.126], [7.792, 2.971, 10.348], [1.094, 2.262, 1.343], [4.134, 4.014, 2.746], [2.674, 9.666, 3.827], [5.694, 3.92, 0.58], [4.976, 0.577, 4.946], [2.586, 1.805, 9.799], [7.377, 10.698, 3.878], [4.994, 8.491, 6.129], [1.737, 7.281, 3.923], [2.081, 4.615, 1.292], [9.398, 1.347, 2.914], [4.269, 2.965, 5.614], [1.078, 7.704, 1.012], [2.2, 4.793, 4.351], [0.794, 5.12, 6.407], [1.181, 5.598, 9.559], [0.047, 1.49, 9.802], [10.336, 3.911, 9.783], [3.367, 0.934, 7.167], [1.645, 10.059, 6.275], [3.738, 5.281, 7.167], [6.09, 6.179, 1.313], [6.744, 1.812, 2.268], [10.53, 7.508, 5.5], [9.44, 6.751, 8.007], [0.857, 0.558, 4.022], [6.666, 2.972, 7.177], [9.637, 10.788, 0.879], [4.338, 1.298, 0.897], [1.905, 10.371, 1.068], [10.811, 9.33, 2.765], [2.151, 7.613, 7.933], [7.893, 8.994, 1.956], [5.513, 8.807, 3.484], [4.902, 7.151, 8.457], [10.505, 9.282, 7.957], [6.478, 8.366, 10.382], [6.824, 3.593, 4.401], [8.561, 6.517, 0.576], [4.557, 9.827, 9.307], [1.633, 10.322, 9.109], [7.33, 5.496, 9.456], [10.409, 1.344, 7.432], [3.433, 4.379, 10.045], [10.102, 6.439, 2.837]], "Ta": [[6.173, 9.645, 5.047], [7.729, 4.107, 6.14], [7.956, 0.158, 2.1], [7.415, 4.885, 0.407], [5.154, 6.661, 6.588]], "Zr": [[5.292, 1.515, 7.017], [9.14, 8.461, 6.63], [5.141, 2.564, 3.683], [0.104, 5.711, 4.429], [9.973, 7.85, 1.49], [0.745, 9.076, 4.604], [2.533, 8.501, 2.02]]}}, "run_times": ["melt and quench on the learned potential PET-MAD-S 1.6 (with VASP's single points, to correct its pressure), 6 runs (97 to 101 atoms): 5,547 to 7,593 s each on 4 vCPUs (AMD EPYC).", "r²SCAN+rVV10 relaxation in VASP, 6 runs (97 to 101 atoms): 370 to 2,360 s each on 16 vCPUs (AMD EPYC).", "r²SCAN response to a field in VASP, 4 runs (97 atoms): 1,478 to 2,136 s each on 16 vCPUs (AMD EPYC).", "r²SCAN+rVV10 force constants in VASP, 4 runs (97 atoms): 531 to 722 s each on 16 vCPUs (AMD EPYC, Intel Xeon).", "r²SCAN+rVV10 elastic constants in VASP, 6 runs (97 to 101 atoms): 627 to 1,049 s each on 16 vCPUs (AMD EPYC).", "HSE06 levels in VASP, 4 runs (97 atoms): 198 to 261 s each on 16 vCPUs (AMD EPYC, Intel Xeon).", "r²SCAN optical spectrum in VASP, 4 runs (97 atoms): 530 to 1,289 s each on 16 vCPUs (AMD EPYC)."]}